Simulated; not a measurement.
{"fragment": "HI", "formula": "HI", "covered_by": "I*, 8 in the cell, or 5.2 a nm²", "face": "NbSi₂(10-12)", "about": "Part of a network of reactions for the thermal atomic layer deposition of NbSi2 on itself. The slab was cut from the crystal at rev-vdW-DF2's lattice (a = 4.810, c = 6.607 Å), and is 7.6 Å thick, with its lowest 52% of atoms held and Si outermost. In rev-vdW-DF2 it had the lowest surface energy, by only 1 to 3%, of 24 endings of 6 low-index faces that aren't polar, each in its smallest cell, at chemical potentials midway between those of the film's equilibria with its two neighbouring solids. In rev-vdW-DF2's tests of this slab with Cl, CO and an adatom, a finer k-mesh than the energies' moved an energy of adsorption by up to 0.006 eV (0.5%), a wider cell (where the site was the same) by 0.01 eV (1.0%), and more held layers by 0.03 eV (2.5%), where the percentages are of those energies' mean size.", "method": "Plane-wave PAW DFT in our DFT code. rev-vdW-DF2 made the structures and vibrations, from starts that learned potentials proposed, and r²SCAN+rVV10, optB88-vdW and RPBE are single points on those structures. optB88-vdW is close kin to rev-vdW-DF2, so their agreement shows little. RPBE has no dispersion, so it binds large fragments too weakly, to the slab and to each other. A star marks what is adsorbed. Energies are electronic, with no zero-point energy unless they say so. PET-MAD ran with D3 dispersion. The slab is Nb27Si60, with its lowest 45 atoms held, in a cell of 1.53 nm² by 25 Å, with a dipole correction. Its k-mesh is 2×2 shifted for structures and 3×3 shifted for energies, which are extrapolated from a Gaussian smearing of 0.2 eV. Each energy had a search for lower electronic states. rev-vdW-DF2's also tested for a magnet, and the other methods have spin only where it found one. In a bond or a structure the slab's atoms are marked (s) and the layer's (l), and z is from the slab's highest atom under the layer alone. Atoms count as bonded within 1.22 times the sum of their covalent radii plus 0.1 Å, and hollows of different stacking aren't told apart. Wavenumbers are with the slab held still, so by the reduced mass the stretch of a bond to one of its atoms is too low, by up to about half where that atom is much the lighter. The layer is held still too, so the stretch of a heavy atom's bond to one of its light atoms can be several times too low. The layer's copies are spectators, and whatever the equation names is added to them. Every structure has that same count, which stay whole on the slab but are arranged anew, and its energy is taken against the layer alone, as its own search arranged it, which needn't be the lowest way. What is added can squeeze the spectators into the rest of a small cell, which can cost more than on a wide face at this coverage. Only a metal atom that is added, bare or in a complex, may bond to spectators, and not if one of its ligands is their like. Any other bond to one counts as another species, and so as another step. Whether such a layer would form, or last at a process's temperature, isn't tested here.", "the_layer_alone_in_rev-vdW-DF2": {"copies_by_their_bonds": {"I to 1 Nb and 1 Si": 6, "I to 1 Si": 2}}, "known_errors": ["Against 9 binding energies of H, O and small molecules on Ru, Rh and Ir, derived from measurements, the mean absolute error was 0.33 eV (29% of the mean size) in rev-vdW-DF2, 0.49 (43%) in r²SCAN+rVV10, 0.33 (29%) in optB88-vdW and 0.29 (25%) in RPBE. In rev-vdW-DF2, all of them were too strong. RPBE's error is mostly that of NH₃ and two alkanes, which it binds too weakly or not at all. In rev-vdW-DF2, 7 differences between them of over 0.2 eV (0.61 on average) were 25% off, and 100% had the right sign. So rev-vdW-DF2 missed our pass mark (0.2 eV and 25%, with differences under 50% off and 85% right in sign). Trends between faces are barely tested. No measured case had a halogen, a precursor or a large ligand, or was on Mo or a compound.", "That check is of clean faces. Among spectators only two values were checked, water's binding among O on Ru and CO's barrier to burning among O on Rh (with 0.44 of a layer, against the measured 0.5), and the mean absolute error was 0.18 eV (20% of the mean size) in rev-vdW-DF2, 0.33 (37%) in r²SCAN+rVV10, 0.18 (21%) in optB88-vdW and 0.27 (30%) in RPBE. These are too few for a pass.", "A lower arrangement may exist. A fragment that is no step's reactant has seldom had such a start.", "Of 161 random states and tops on covered faces, a search twice as long from another seed found one lower by over 0.1 eV for 29 (18%), by 1.12 eV at most, and only a higher one for 25. It found one for 1 of the 2 that had none.", "In 14 random cases with no spin in the narrower cells, VASP's r²SCAN+rVV10 gave the saddles' heights over their two ends within 0.008 eV of this program's on average (1.0% of their mean size), and 0.04 eV at worst."], "search": "The learned potential PET-MAD relaxed 118 starts, and then 64 changes to the lowest. Some were set aside, as it broke up (34 starts); it bonded to a spectator (28 starts); a spectator rose out of contact with the slab (1 start). Another learned potential relaxed the lowest again. DFT relaxed 5 of the proposed structures.", "reaction": "HI(g) → HI*", "its_energy_eV": {"covered": {"rev-vdW-DF2": -0.55, "r²SCAN+rVV10": -0.55, "optB88-vdW": -0.59, "RPBE": 0.03, "range": "0.62 eV, 144% of their mean size (0.04 eV without RPBE)", "signs": "too near zero to tell"}, "clean": {"rev-vdW-DF2": -0.38, "r²SCAN+rVV10": -0.39, "optB88-vdW": -0.38, "RPBE": 0.09}}, "rise_from_the_clean_face_eV": {"rev-vdW-DF2": -0.17, "r²SCAN+rVV10": -0.16, "optB88-vdW": -0.22, "RPBE": -0.07, "range": "0.15 eV, 97% of their mean size (0.06 eV without RPBE)", "signs": "agree"}, "in_rev-vdW-DF2": {"bonded": "I to 1 Si", "bonded_on_the_clean_face": "I to 1 Nb", "bonds_to_the_slab_Å": {"I1–Si(s)": [3.11]}, "own_bonds_Å": {"I1–H2": 1.71}, "bader_charge_e": -0.0, "bader_charges_e": {"I1": -0.03, "H2": 0.03}, "work_function_eV": {"the_layer_alone": 4.75, "with_it": 4.69}, "wavenumbers_cm-1": "32 42 55 405 485 1518", "to_the_nearest_spectators_Å": ["H2–I(l) 2.38", "I1–I(l) 4.06", "I1–I(l) 4.12"], "structure_Å": "I1 0.00 0.00 2.86; H2 1.21 1.19 2.65; Si(s) -0.69 0.06 -0.16; I(l) 2.93 2.82 2.47; I(l) -3.77 1.11 1.84; I(l) 3.58 -1.41 1.39"}, "run_times": ["a search for a fragment's layers with the learned potential PET-MAD (103 atoms): 1,825 s on 16 vCPUs (AMD EPYC).", "anneals by molecular dynamics, and relaxations with a learned potential, and not DFT (95 atoms): 102 s on one shared H100.", "relaxations with a learned potential, and not DFT, 2 runs (95 to 97 atoms): 1 s each on one shared H100.", "rev-vdW-DF2 relaxation of a slab in our DFT code, 10 runs (95 to 97 atoms): 66 to 389 s each on 16 vCPUs (AMD EPYC, Intel Xeon).", "rev-vdW-DF2 single point on a slab in our DFT code, with a search for lower electronic states, 3 runs (95 to 97 atoms): 25 to 353 s each on 16 vCPUs (AMD EPYC).", "a search for a fragment's poses with the learned potential PET-MAD (89 atoms): 140 s on 16 vCPUs (AMD EPYC).", "a search for a fragment's poses among spectators with the learned potential PET-MAD (97 atoms): 647 s on 16 vCPUs (Intel Xeon).", "r²SCAN+rVV10 single point on a slab in our DFT code, with a search for lower electronic states, 2 runs (95 to 97 atoms): 156 to 170 s each on 16 vCPUs (AMD EPYC).", "optB88-vdW single point on a slab in our DFT code, with a search for lower electronic states, 2 runs (95 to 97 atoms): 46 to 76 s each on 16 vCPUs (AMD EPYC).", "RPBE single point on a slab in our DFT code, with a search for lower electronic states, 2 runs (95 to 97 atoms): 36 to 53 s each on 16 vCPUs (AMD EPYC).", "rev-vdW-DF2 force constants of an adsorbate by finite differences in our DFT code (97 atoms): 217 s on 16 vCPUs (Intel Xeon)."]}